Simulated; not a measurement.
{"formula": "Ta2N", "space_group": "P-31m", "property": "surface energy and work function", "of": {"face": "(1 0 -1 0)", "termination": "half a plane of Ta2N, with Ta2N at 1.53 Å beneath it as cut"}, "method": {"name": "r²SCAN on a slab", "program": "dft", "known_error": "In our r²SCAN tests, work functions were 0.2 eV too low on average and up to 0.7 (37 faces of 16 crystals), and five elements' mean surface energies within 21% of measurement; compounds' are untested."}, "notes": ["The surface stress is rough: in our test on one face of a metal, it went from 0.8 to 1.9 N/m with the mesh and the thickness.", "The cut leaves half of one plane on each side, and a face that ends in a whole plane can have very different values.", "The cut breaks 49.8 Ta–Ta (3.00 to 3.06 Å) and 15.3 Ta–N (2.14 to 2.16 Å) bonds per nm², for the two new faces together.", "The slab is bare and stoichiometric. A learned potential (PET-OMat) chose its cut and starting positions, from which r²SCAN relaxed it. A reconstruction may have been missed, and no other thickness was tried.", "The values leave out spin–orbit coupling."], "values": {"surface_energy_J_per_m2": 3.0, "work_function_eV": 3.42, "tensile_surface_stress_averaged_over_directions_N_per_m": 0.9, "outer_atoms_move_out_from_slab_middle_A": {"Ta": -0.23, "N": -0.05}}, "structure": {"cell": {"a": 5.292, "c": 4.928}, "sites": [["Ta", "6k", 0.3333, 0, 0.2466], ["N", "1a", 0, 0, 0], ["N", "2d", "1/3", "2/3", 0.5]], "relaxed_in": "r²SCAN", "starting_structure": "a calculated one from the Materials Project", "slab": {"atoms": 54, "thickness_A": 13.7, "surface_cell": {"a": 5.29, "b": 9.86, "gamma": 90.0}}}, "ground_state": {"method": "r²SCAN", "program": "dft", "energy_above_hull_meV_per_atom": 0, "magnetic_order": "none"}, "notes_on_the_results": {"notes": ["Another cut of this face gives 3.06 J/m², as the mean of its two sides."]}, "run_times": {"this_property": ["The learned potential PET-OMat, first guess at the structure, which DFT may not use (9 atoms): 10 s on 4 vCPUs (Intel Xeon).", "The learned potential PET-OMat, screening and relaxations of candidate slabs, 3 runs (at most 112 atoms): from 56 s (1 face) to 3.6 min (12 faces) on 16 vCPUs (Intel Xeon), summing to 5.6 min.", "r²SCAN relaxation in a fixed cell, 6 runs (cell with vacuum): from 43 s (27 atoms, 49 k-points, 5 steps) to 30 min (90 atoms, 15 k-points, 6 steps) on 16 vCPUs (AMD EPYC), summing to 50 min.", "r²SCAN single point, 12 runs: from 7 s (9 atoms, 1,694 k-points) to 12 min (90 atoms, 32 k-points, cell with vacuum) on 16 vCPUs, summing to 23 min.", "Together these used 21 vCPU-hours.", "These runs were for 6 cuts of its faces together."]}}